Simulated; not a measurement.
{"formula": "Tb4Sb3", "space_group": "I-43d", "property": "Bader charges", "method": {"name": "r²SCAN+rVV10, with Bader's analysis of the density", "program": "our DFT code", "known_error": "In our tests on ten compounds of lanthanides with 4f in the core, our DFT code's charge on the lanthanide was 0.03 to 0.08 e higher than VASP's, and no other element's differed by more."}, "notes": ["A Bader charge is not an oxidation state: in a salt it's usually smaller, and in an alloy it also counts how the atoms share the space.", "Our own script averages the atoms' charges, and gives any maximum of the density on a bond between two like atoms of a non-metal or metalloid to those atoms.", "Electrons between the atoms, as in an electride, count as an atom's unless the density has a maximum there.", "The values leave out spin–orbit coupling.", "The remaining notes are on the crystal's structure and ground state.", "Tb is calculated as trivalent, with its 4f electrons held in the core, so their moment and levels are left out. Its PAW file is pslibrary's, regenerated with an added f projector that was set by agreement with VASP.", "The ground state's values with spin–orbit coupling are our DFT code's without it, plus the changes that VASP finds in r²SCAN, since our DFT code can't add it with our PAW files that hold 4f electrons in the core."], "values": {"mean_charges_e": {"Tb": 1.37, "Sb": -1.83}, "mean_basin_volumes_Å3": {"Tb": 19.6, "Sb": 38.0}}, "structure": {"cell": {"a": 9.162}, "sites": [["Tb", "16c", 0.0718, 0.0718, 0.0718], ["Sb", "12a", 0.375, 0, 0.25]], "relaxed_in": "r²SCAN+rVV10", "starting_structure": "a measured one from the Crystallography Open Database"}, "ground_state": {"method": "r²SCAN+rVV10", "program": "our DFT code", "energy_above_hull_meV_per_atom": 31, "magnetic_order_without_4f_moments": "none"}, "run_times": {"this_property": ["Our DFT code, r²SCAN+rVV10 single point with Bader charges (14 atoms, 7×7×7 k-mesh): 47 s on 4 vCPUs (AMD EPYC)."]}}